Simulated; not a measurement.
{"formula": "CuInZrSe3", "space_group": "Cmcm", "property": "point defect", "of": {"defect": "Al on Zr's site"}, "method": {"name": "r²SCAN supercell at one k-point, searched from several starting structures in PBEsol, corrected for its size, and set against HSE06's band edges", "program": "VASP 6.6.1, with our DFT code for the band edges and the permittivity, and pydefect 0.10.1 for the correction", "known_error": "Twenty-four acceptors' levels were 0.26 eV from measured ones on average, and mostly too deep; formation energies were 0.5 eV off for Schottky and Frenkel pairs, nearly all in halides, and a like calculation of neutral oxygen vacancies was 0.8 eV off."}, "notes": ["Charges from +1 to −1 were calculated, in a supercell of 60 atoms whose images lie 10.1 Å apart. There, at one mean-value k-point, away from Γ, VASP relaxed eight defect structures with PBEsol, and then, with r²SCAN, the best at each charge that the defect held. A relaxation stops, often at its first step in the second functional, once it is predicted to gain under 4 meV more in the first or 8 meV in the second, and that gain is counted. One that runs out of steps may have up to 50 meV left. The size correction (after Kumagai and Oba) uses a static permittivity of 40 to 75 by axis, from our DFT code's perturbation theory with r²SCAN. That functional gives this crystal a direct gap of only 0.44 eV, so the permittivity is a rough one, from a coarse k-mesh that avoids the points of high symmetry.", "Only the nearest neighbours are listed, so longer bonds may be left out.", "The remaining notes are on the crystal's structure and ground state.", "r²SCAN puts Cu's and Ag's filled d levels too high, so such a compound's gap is typically 0.6 to 1.1 eV too narrow, and can close."], "caution": "Some of these results are doubtful; see the notes after them.", "structure": {"cell": {"a": 3.845, "b": 14.425, "c": 10.137}, "sites": [["Cu", "4c", 0, 0.4647, 0.25], ["In", "4c", 0, 0.749, 0.25], ["Zr", "4a", 0, 0, 0], ["Se", "4c", 0, 0.0691, 0.25], ["Se", "8f", 0, 0.3716, 0.0532]], "relaxed_in": "r²SCAN", "starting_structure": "a calculated one from the Alexandria database"}, "values": {"host_band_gap_eV": 0.79, "stable_charges": [0, -1], "transition_levels": [{"charges": "0/-1", "above_valence_band_eV": 0.0, "below_conduction_band_eV": 0.79, "kind": "shallow acceptor"}], "formation_energy_with_fermi_level_at_valence_band_top_eV": {"0": 1.26, "-1": 1.26}, "formation_energy_with_fermi_level_in_mid_gap_eV": 0.86, "growth_for_these_energies": {"favours_the_defect": "most", "chemical_potentials_from_elements_at_0_K_eV": {"Al": -0.93, "Zr": -2.65}, "in_equilibrium_with": ["the phases into which the crystal would decompose, in its place", "elemental Cu", "solid ZrSe₂ from the Materials Project", "solid CuAlSe₂ from the Materials Project"]}}, "ground_state": {"method": "r²SCAN", "program": "our DFT code", "energy_above_hull_meV_per_atom": 51, "magnetic_order": "none"}, "notes_on_the_results": {"notes": ["Aligned by the mean electrostatic potential, HSE06's valence-band top lies 0.23 eV below r²SCAN's, and its conduction-band bottom 0.11 eV above r²SCAN's, whose gap is 0.44 eV with the supercell's settings. Unless it is said below, a deep level stays put while those edges move, so its depth changes by that edge's shift.", "The level (0/−1) is shallow: no deeper state of its hole was found by a search that began in PBEsol, and a hydrogen-like model with a calculated band mass of 0.28 free-electron masses binds it by under 0.01 eV.", "At a charge of −1, it has 6 Se at 2.59 to 2.62 Å and 4 Cu at 3.38 Å, where Zr had 6 Se at 2.72 Å and 4 Cu at 3.22 Å.", "These energies put the crystal 51 meV per atom above its competing phases of other formulas, so it is taken as level with them, which narrows the chemical potentials' range or fixes them.", "No growth is in equilibrium with so unstable a crystal. Its own atoms' chemical potentials are on average 0.05 eV higher than those that are used, and one element's may be many times that, which would shift the formation energies, but not the levels."]}, "run_times": {"this_property": ["Our DFT code, r²SCAN single point, 2 runs (12 atoms): 12 s (48 k-points) and 21 s (144 k-points) on 4 vCPUs (AMD EPYC).", "Our DFT code, HSE06 single point with band energies (12 atoms, 81 k-points, bands at 4 k-points): 4.2 min on 16 vCPUs (AMD EPYC).", "Our DFT code, HSE06 single point (12 atoms, 81 k-points): 1.8 min on 16 vCPUs (AMD EPYC).", "Our DFT code, r²SCAN single point with band energies (12 atoms, 80 k-points, bands at 4 k-points): 17 s on 4 vCPUs (AMD EPYC).", "Our DFT code, r²SCAN DFPT permittivity and Born charges with their ground state (12 atoms, 48 k-points): 4.4 min on 16 vCPUs (AMD EPYC).", "Our DFT code, r²SCAN DFPT Γ-point phonons with their ground state (12 atoms, 48 k-points): 22 min on 16 vCPUs (AMD EPYC).", "pydefect, finite-size charge corrections, 7 runs: 2 to 3 s each on 4 vCPUs (AMD EPYC), summing to 16 s.", "Its runs, timed or not, include those on the perfect crystal, and any on an element, but not those behind its hull of competing phases."]}}